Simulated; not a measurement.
{"series": "β-Hydride elimination from NEt2 in MH(NEt2), in the gas", "what_changes": "the central atom, M", "about": "These values are gathered from the members' own records, and the series may have further members that aren't given here. A pair of members is compared in the methods that have both. The methods disagree on it if two put it in opposite orders, each by more than any stated margin, and it's otherwise too close to tell if one is within that margin. Signs are counted likewise. A percentage is null where the mean size is within the margin. Agreement between methods doesn't show that they're right.", "quantities": [{"quantity": "the reaction's enthalpy at 298 K, in kJ/mol", "methods_and_checks": ["Single points, in Gaussian bases, on PBE0-D3(BJ) structures, with shared vibrational and spin–orbit terms. CCSD(T) is in a triple-zeta basis, with MP2's correction to quadruple zeta. A member may never have been made. The check that follows covers only the members that are marked as within it. On 16 measured enthalpies of reductive elimination (of H2, CH4, SiH4 or a halogen, mostly from groups 13 and 14), ωB97M-V is off by a mean of 11 kJ/mol (3.7%), and passes the marks that were set beforehand."], "members": [{"member": "ZnH(NEt2)", "ωB97M-V": 94.2, "PBE0-D3(BJ)": 104.9, "r²SCAN-D4": 103.4, "ωB97M(2)": 102.5, "CCSD(T)": 110.5}, {"member": "SeH(NEt2)", "ωB97M-V": -0.1, "PBE0-D3(BJ)": 8.6, "r²SCAN-D4": -1.5, "ωB97M(2)": 3.0, "CCSD(T)": -0.9}, {"member": "TeH(NEt2)", "ωB97M-V": 18.7, "PBE0-D3(BJ)": 27.0, "r²SCAN-D4": 17.3, "ωB97M(2)": 22.0, "CCSD(T)": 20.0}], "agreement": {"margin": 4.0, "all methods": {"on_each_member's_sign": {"agree": 2, "disagree": 0, "too_close_to_tell": 1}, "on_each_pair's_order": {"agree": 3, "disagree": 0}}, "PBE0-D3(BJ) against ωB97M-V": {"on_each_member's_sign": {"agree": 2, "disagree": 0, "too_close_to_tell": 1}, "on_each_pair's_order": {"agree": 3, "disagree": 0}, "mean_difference": 9.23, "mean_absolute_difference_as_percent_of_the_mean_size": 24.5, "mean_absolute_difference_in_changes_between_members_as_percent_of_their_mean_size": 2.5}, "r²SCAN-D4 against ωB97M-V": {"on_each_member's_sign": {"agree": 2, "disagree": 0, "too_close_to_tell": 1}, "on_each_pair's_order": {"agree": 3, "disagree": 0}, "mean_difference": 2.13, "mean_absolute_difference_as_percent_of_the_mean_size": 10.6, "mean_absolute_difference_in_changes_between_members_as_percent_of_their_mean_size": 11.2}, "ωB97M(2) against ωB97M-V": {"on_each_member's_sign": {"agree": 2, "disagree": 0, "too_close_to_tell": 1}, "on_each_pair's_order": {"agree": 3, "disagree": 0}, "mean_difference": 4.9, "mean_absolute_difference_as_percent_of_the_mean_size": 13.0, "mean_absolute_difference_in_changes_between_members_as_percent_of_their_mean_size": 5.5}, "CCSD(T) against ωB97M-V": {"on_each_member's_sign": {"agree": 2, "disagree": 0, "too_close_to_tell": 1}, "on_each_pair's_order": {"agree": 3, "disagree": 0}, "mean_difference": 5.6, "mean_absolute_difference_as_percent_of_the_mean_size": 16.3, "mean_absolute_difference_in_changes_between_members_as_percent_of_their_mean_size": 18.1}}}]}